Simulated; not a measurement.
{"formula": "Ga3BN4", "space_group": "Cm", "property": "large polarons", "method": {"name": "r²SCAN, by Fröhlich's model and Feynman's solution of it, from the band masses, the Born charges and the vibrations at Γ", "program": "dft", "known_error": "In our tests on six simple semiconductors and halides, the electrons' coupling lay within 20% of the value that follows from measurements in five (listed by Devreese, arXiv:cond-mat/0004497) and was half of it in CuCl (whose measured phonon we took from memory), and holes, edges of d or f bands and compounds of Pb, Bi or Po weren't tested."}, "notes": ["Masses are in electron masses, at the polar phonons' energy from each band edge, and α is the Fröhlich coupling. The model leaves out short-range forces, which can trap a carrier whatever its α.", "The remaining notes are on the crystal's structure and ground state.", "The gap in r²SCAN is typically 20 to 30% too narrow, by our tests."], "caution": "Some of these results are doubtful; see the notes after them.", "values": {"electron_frohlich_coupling": null, "electron_polaron_binding_meV": null, "electron_polaron_mass_m_e": null, "hole_frohlich_coupling": null, "hole_polaron_binding_meV": null, "hole_polaron_mass_m_e": null, "mean_longitudinal_polar_phonon_meV": null}, "structure": {"cell": {"a": 11.122, "b": 3.045, "c": 5.264, "beta": 117}, "sites": [["Ga", "2a", 0, 0, 0], ["Ga", "2a", 0.2404, 0, 0.5795], ["Ga", "2a", 0.4822, 0, 0.4809], ["B", "2a", 0.7351, 0, 0.0501], ["N", "2a", 0.0517, 0, 0.3894], ["N", "2a", 0.2871, 0, 0.256], ["N", "2a", 0.5748, 0, 0.8993], ["N", "2a", 0.8011, 0, 0.8373]], "relaxed_in": "r²SCAN", "starting_structure": "an ordered model of a disordered alloy, made by putting other elements into a structure from the Materials Project or the Crystallography Open Database and relaxing it with the learned potential PET-OMat"}, "ground_state": {"method": "r²SCAN", "program": "dft", "energy_above_hull_meV_per_atom": 271, "magnetic_order": "none"}, "notes_on_the_results": {"notes": ["A vibration at Γ is imaginary, at 175i cm⁻¹, so the crystal would distort. That vibration's kinetic energy is 52% N and 41% B.", "ε∞ is 5.39. What follows is for the undistorted crystal, and leaves out any vibration that stays imaginary with the long wave's own field. By the others, 1/ε∞ − 1/ε₀, as a mean over directions, is 0.372, which is over 1/ε∞, as it can be only in an unstable crystal. The longitudinal polar modes that screen most lie between 1 and 111 meV. One mean stands for them only roughly. Of all this, only ε∞ counts as a value.", "Electrons, at Γ: the conductivity mass is 0.27, and α uses ⟨√m⟩² = 0.27. Summed over the polar modes, α is 10.63, and with a mean phonon of 8 meV the length √(ħ/2mω) is 41.2 Å. The polaron is bound by 125 meV, and its mass is 43. The polaron's binding and mass are unsure, since so strongly coupled a carrier may well trap itself and hop, which a large polaron's model doesn't describe. None of these numbers for the electrons counts as a value, since the crystal would distort.", "Holes, at Γ: the conductivity mass is 0.56, and α uses ⟨√m⟩² = 0.81. Summed over the polar modes, α is 12.75, and with a mean phonon of 10 meV the length √(ħ/2mω) is 21.4 Å. The polaron is bound by 207 meV, and its mass is 8600. With the band's anisotropy, the coupling is taken to add to the polaron's mass as α = 30.06 would in a round band. By direction and band, the masses run from about 0.22 to 2.3 or more, so one mass stands for them only roughly. The polaron's binding and mass are unsure, since so strongly coupled a carrier may well trap itself and hop, which a large polaron's model doesn't describe. None of these numbers for the holes counts as a value, since the crystal would distort.", "The remaining notes are on the crystal's structure and ground state.", "Another structure of this formula, one from the Materials Project in space group P-43m, lies 45 meV per atom below the crystal."]}, "run_times": {"this_property": ["r²SCAN DFPT Γ-point phonons, permittivity and Born charges with their ground state (8 atoms, 200 k-points, further k-points of its own for the field's response): 26 s on 16 vCPUs (Intel Xeon).", "r²SCAN single point with band energies (8 atoms, 135 k-points, bands at 105 k-points): 8 s on 4 vCPUs (AMD EPYC).", "Together these used 7.5 vCPU-minutes."]}}